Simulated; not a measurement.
{"material": "amorphous SiO₂/largely crystalline HfO₂ with an oxide layer of 75% Li and 25% Ba", "family": "dipole layers between amorphous silica and largely crystalline hafnia", "design": {"dopant": "Li", "codopant": "Ba", "share": 25}, "added_cations_1e14_per_cm2": {"Ba": 1.81, "Li": 5.44}, "method": "Learned potentials made this structure. NEP89 quenched the two films, and PET-MAD relaxed them, and then, with every mass set to 25 u, melted the middle of the stack at 5000 K, held it at 3200 K for 4.5 ps, cooled it to 1400 K in 9 ps and then to 100 K, and relaxed it. r²SCAN at 500 eV (PAW, Γ point, dipole correction) then relaxed it for up to 12 steps, towards 0.12 eV/Å. Atoms tagged 0 stayed where the potentials put them, and those tagged 2 moved as one body. The undoped stacks' and crystalline oxides' values were calculated beforehand in the DFT code, with the same PAW files. A threshold shift is the vacuum step of a blank, which is the same stack with a layer of HfO₂, less this stack's.", "check_against_measurements": "This method missed its check: for six elements, differences between mean shifts were 0.32 V off, where 0.25 was allowed and predicting no change gives 0.44. That supports a large change's direction, and not its size. The other quantities are unchecked. No measured shift was compared for Ba. No measured shift was compared for Li.", "limits": "There is no silicon channel, gate metal or fixed charge, and the layer was put at the interface by hand. The potentials have no explicit long-range electrostatics. PET-MAD's energies favour large dipoles more than r²SCAN's do, so it probably exaggerates differences between layers. The slab's free faces can set its gap. The melt's height is fixed by an assumed volume for each oxide, which the added thickness mostly repeats.", "note": "This is one small glass. Its step scatters from glass to glass by 0.6 to 1.2 V, depending on the layer, so only the mean of many is a prediction. A state's shares are as the DFT code divides it among the atoms, and another division would give other shares.", "zero_of_the_shifts": "The blank only adds HfO₂ to HfO₂, which should shift nothing, yet its vacuum step lies 0.26 ± 0.05 V from that of the stack with no layer, for an unknown cause. So the zero of these shifts is unsure by about that much, and those from the blank were mostly more negative than the measured ones.", "threshold_shift_of_all_cells_V": {"mean": -1.077, "standard_error": 0.077, "cells": 126, "mean_from_the_stack_with_no_layer": -0.805}, "r2SCAN": {"vacuum_step_hafnia_less_silica_eV": -0.874, "slab_gap_eV": 3.992, "highest_filled_state_shares": {"O": 0.94, "Si": 0.0, "Hf": 0.05, "Li": 0.01, "Ba": 0.0}, "lowest_empty_state_shares": {"O": 0.39, "Si": 0.0, "Hf": 0.61, "Li": 0.0, "Ba": 0.0}, "threshold_shift_V": -0.714, "largest_force_left_eV_per_angstrom": 0.096, "dopants": {"Ba": {"effective_coordination_number": 5.59, "oxygen_bond_angstrom": 2.766, "share_of_its_oxygens_on_Si": 0.92, "share_of_its_oxygens_on_Hf": 0.23}, "Li": {"effective_coordination_number": 3.24, "oxygen_bond_angstrom": 1.932, "share_of_its_oxygens_on_Si": 0.44, "share_of_its_oxygens_on_Hf": 0.56}}, "Si_O_Si_bridges": 43, "oxygens_on_one_Si": 10, "O_O_bonds": 0}, "structure_from_the_learned_potentials": {"cell_angstrom": [10.5, 10.5, 28.0], "elements": "O Si O O Si O O O O O O O Si Si O O Si Si O O Si O O O O O O Si Si O Si Si O Si Si Si O Si O O O Si Si O O O O O Si Si O O Si Si O O O O O O Si O O O O Si O O O O Si O O O O Hf O O Hf O O O O O O O Hf O O O O O O Hf O O O O Hf O O O Hf Hf O O Hf Hf O O O O O O O O Hf O Hf O Hf Hf O Hf O Hf O Hf O Hf Hf O Hf O O Hf O Hf Hf O O Hf O Hf O Li Li Ba O Ba Li Li O O Li Li O", "tags": "1110101000100111000001001001111110110001010111110001001000010100101100101222221122111122212121221122121111222111111212221222212121112121222112111111111111111", "positions_angstrom": [[0.896, 3.532, 12.121], [1.158, 8.171, 13.506], [10.472, 1.567, 10.578], [10.174, 3.996, 5.259], [4.504, 2.142, 11.176], [6.128, 1.006, 5.737], [5.623, 1.436, 10.222], [4.032, 7.667, 8.36], [0.287, 7.834, 7.575], [8.171, 8.088, 7.925], [3.143, 1.354, 11.391], [9.475, 1.37, 5.65], [5.433, 10.312, 6.632], [3.064, 4.128, 9.542], [9.942, 8.722, 9.894], [8.75, 10.317, 11.629], [9.619, 8.668, 8.325], [2.504, 10.096, 6.893], [2.319, 4.42, 5.638], [2.261, 8.677, 6.091], [0.765, 8.012, 6.031], [7.013, 6.918, 10.011], [1.303, 0.606, 6.52], [10.314, 9.224, 5.42], [7.415, 5.457, 12.259], [5.412, 8.695, 6.314], [7.575, 3.194, 5.561], [2.598, 6.771, 11.262], [4.928, 8.501, 11.797], [2.519, 5.455, 10.326], [7.392, 6.883, 11.599], [8.838, 1.333, 10.976], [1.851, 3.02, 9.59], [4.936, 7.294, 7.056], [4.887, 2.544, 14.215], [0.57, 3.113, 10.636], [6.409, 2.52, 7.864], [6.594, 1.3, 8.925], [6.242, 6.45, 7.504], [4.302, 3.581, 10.394], [8.523, 5.543, 8.483], [9.594, 8.954, 11.459], [10.264, 0.127, 6.304], [8.078, 1.224, 9.527], [10.09, 4.186, 9.898], [0.186, 7.52, 14.611], [6.432, 8.06, 12.131], [4.63, 9.586, 12.899], [9.132, 2.937, 5.968], [0.816, 5.0, 5.892], [6.099, 10.469, 8.114], [2.21, 8.008, 10.267], [6.217, 2.586, 6.238], [9.75, 4.507, 8.357], [1.587, 6.853, 12.543], [9.269, 3.171, 7.572], [0.504, 5.069, 7.49], [4.152, 6.164, 6.18], [0.719, 6.55, 5.327], [4.551, 9.189, 10.346], [3.755, 4.588, 6.41], [4.077, 7.089, 11.827], [2.544, 9.824, 8.485], [3.454, 4.271, 7.974], [0.377, 9.174, 12.443], [7.463, 6.754, 8.496], [5.24, 2.592, 12.596], [8.388, 2.467, 11.964], [3.888, 0.28, 6.49], [4.923, 3.544, 5.912], [3.36, 8.703, 9.376], [9.679, 10.195, 7.767], [1.321, 0.386, 18.773], [2.689, 2.358, 20.721], [10.463, 2.35, 20.915], [4.093, 7.599, 21.211], [2.721, 0.601, 22.672], [7.973, 0.602, 22.672], [3.098, 4.115, 16.499], [3.566, 10.032, 16.826], [10.457, 5.846, 20.92], [7.967, 4.101, 22.686], [1.701, 2.555, 16.854], [6.097, 9.773, 18.337], [10.135, 3.062, 18.502], [8.418, 4.745, 16.45], [9.34, 4.097, 21.211], [2.717, 4.098, 22.681], [0.282, 0.595, 22.73], [7.208, 4.329, 18.66], [2.68, 5.844, 20.724], [4.656, 2.745, 17.226], [7.93, 5.844, 20.725], [6.485, 3.751, 16.897], [7.94, 2.36, 20.725], [10.463, 9.345, 20.912], [10.484, 5.608, 17.929], [3.913, 7.646, 18.967], [1.43, 2.349, 22.303], [7.97, 7.597, 22.676], [8.607, 9.824, 16.541], [5.528, 7.604, 22.741], [4.225, 9.651, 14.804], [7.804, 0.975, 15.72], [3.987, 1.224, 14.523], [2.564, 4.182, 18.672], [4.093, 4.101, 21.21], [6.682, 2.352, 22.308], [5.209, 9.349, 20.919], [4.833, 7.916, 15.57], [9.081, 0.337, 19.129], [7.017, 7.204, 17.668], [1.294, 8.12, 18.475], [7.148, 1.766, 17.389], [6.378, 2.685, 14.955], [0.278, 7.598, 22.736], [8.393, 5.888, 18.292], [5.533, 0.601, 22.733], [9.345, 7.595, 21.208], [5.526, 4.101, 22.74], [7.956, 9.321, 18.484], [4.099, 0.602, 21.207], [2.718, 7.597, 22.678], [6.677, 5.85, 22.311], [5.214, 2.353, 20.918], [10.249, 3.689, 16.565], [5.206, 5.852, 20.924], [2.745, 9.502, 18.597], [2.687, 9.348, 20.722], [5.007, 7.096, 17.27], [1.789, 6.182, 18.668], [3.88, 3.736, 14.673], [1.429, 9.345, 22.303], [5.994, 0.045, 15.63], [7.939, 9.348, 20.724], [1.476, 2.353, 18.833], [0.275, 4.096, 22.737], [9.35, 0.597, 21.206], [6.68, 9.349, 22.305], [3.964, 0.641, 19.142], [2.784, 6.176, 16.945], [1.426, 5.845, 22.307], [8.89, 7.556, 11.907], [5.107, 0.754, 17.458], [9.116, 7.708, 19.102], [6.964, 3.624, 12.158], [1.312, 6.451, 15.721], [1.578, 1.512, 13.578], [1.144, 4.594, 15.477], [9.776, 5.125, 13.248], [2.003, 0.977, 9.949], [0.086, 9.524, 19.007], [9.413, 2.211, 15.458], [2.284, 9.087, 14.205], [9.676, 8.579, 15.696], [8.389, 2.105, 18.86], [5.118, 5.189, 16.764]]}, "structure_after_r2SCAN": {"cell_angstrom": [10.5, 10.5, 28.0], "elements": "O Si O O Si O O O O O O O Si Si O O Si Si O O Si O O O O O O Si Si O Si Si O Si Si Si O Si O O O Si Si O O O O O Si Si O O Si Si O O O O O O Si O O O O Si O O O O Si O O O O Hf O O Hf O O O O O O O Hf O O O O O O Hf O O O O Hf O O O Hf Hf O O Hf Hf O O O O O O O O Hf O Hf O Hf Hf O Hf O Hf O Hf O Hf Hf O Hf O O Hf O Hf Hf O O Hf O Hf O Li Li Ba O Ba Li Li O O Li Li O", "tags": "1110101000100111000001001001111110110001010111110001001000010100101100101222221122111122212121221122121111222111111212221222212121112121222112111111111111111", "positions_angstrom": [[0.942, 3.398, 12.057], [0.989, 7.975, 13.486], [10.445, 1.49, 10.531], [10.174, 3.996, 5.259], [4.417, 2.034, 11.132], [6.128, 1.006, 5.737], [5.618, 1.429, 10.207], [4.032, 7.667, 8.36], [0.287, 7.834, 7.575], [8.171, 8.088, 7.925], [3.074, 1.203, 11.259], [9.475, 1.37, 5.65], [5.433, 10.312, 6.632], [3.006, 4.067, 9.511], [9.924, 8.698, 9.896], [8.687, 10.277, 11.606], [9.619, 8.668, 8.325], [2.504, 10.096, 6.893], [2.319, 4.42, 5.638], [2.261, 8.677, 6.091], [0.765, 8.012, 6.031], [6.95, 6.915, 9.99], [1.303, 0.606, 6.52], [10.314, 9.224, 5.42], [7.324, 5.349, 12.172], [5.412, 8.695, 6.314], [7.575, 3.194, 5.561], [2.51, 6.692, 11.192], [4.836, 8.365, 11.787], [2.404, 5.388, 10.248], [7.305, 6.802, 11.577], [8.82, 1.291, 10.953], [1.807, 2.939, 9.484], [4.936, 7.294, 7.056], [4.696, 2.281, 14.186], [0.567, 3.027, 10.575], [6.409, 2.52, 7.864], [6.594, 1.3, 8.925], [6.242, 6.45, 7.504], [4.2, 3.506, 10.412], [8.523, 5.543, 8.483], [9.503, 8.892, 11.445], [10.264, 0.127, 6.304], [8.079, 1.208, 9.5], [10.086, 4.144, 9.895], [-0.002, 7.249, 14.524], [6.336, 7.946, 12.171], [4.416, 9.388, 12.896], [9.132, 2.937, 5.968], [0.816, 5.0, 5.892], [6.099, 10.469, 8.114], [2.17, 7.968, 10.229], [6.217, 2.586, 6.238], [9.75, 4.507, 8.357], [1.478, 6.744, 12.454], [9.269, 3.171, 7.572], [0.504, 5.069, 7.49], [4.152, 6.164, 6.18], [0.719, 6.55, 5.327], [4.536, 9.122, 10.356], [3.755, 4.588, 6.41], [4.008, 6.941, 11.736], [2.544, 9.824, 8.485], [3.454, 4.271, 7.974], [0.253, 9.064, 12.473], [7.463, 6.754, 8.496], [5.107, 2.409, 12.585], [8.392, 2.45, 11.927], [3.888, 0.28, 6.49], [4.923, 3.544, 5.912], [3.339, 8.681, 9.378], [9.679, 10.195, 7.767], [1.061, 0.068, 18.712], [2.382, 2.003, 20.652], [10.157, 1.994, 20.847], [3.787, 7.244, 21.143], [2.415, 0.246, 22.604], [7.666, 0.246, 22.604], [2.858, 3.787, 16.447], [3.305, 9.743, 16.771], [10.15, 5.491, 20.852], [7.66, 3.745, 22.618], [1.433, 2.251, 16.804], [5.809, 9.364, 18.25], [9.85, 2.766, 18.439], [8.15, 4.422, 16.384], [9.033, 3.741, 21.143], [2.41, 3.743, 22.613], [-0.024, 0.24, 22.662], [7.003, 3.962, 18.61], [2.374, 5.489, 20.655], [4.4, 2.418, 17.177], [7.624, 5.489, 20.657], [6.237, 3.427, 16.864], [7.633, 2.005, 20.657], [10.157, 8.989, 20.844], [10.255, 5.297, 17.799], [3.612, 7.288, 18.896], [1.124, 1.994, 22.235], [7.663, 7.242, 22.608], [8.338, 9.46, 16.493], [5.222, 7.249, 22.672], [4.02, 9.361, 14.806], [7.565, 0.636, 15.713], [3.788, 0.966, 14.468], [2.304, 3.854, 18.62], [3.786, 3.745, 21.142], [6.375, 1.997, 22.24], [4.903, 8.994, 20.851], [4.617, 7.604, 15.519], [8.793, -0.013, 19.059], [6.772, 6.847, 17.609], [1.021, 7.797, 18.365], [6.877, 1.425, 17.368], [6.175, 2.381, 14.944], [-0.028, 7.242, 22.667], [8.167, 5.536, 18.215], [5.226, 0.245, 22.665], [9.038, 7.24, 21.14], [5.219, 3.745, 22.671], [7.677, 8.949, 18.43], [3.792, 0.247, 21.139], [2.411, 7.242, 22.61], [6.37, 5.494, 22.243], [4.908, 1.998, 20.85], [9.989, 3.359, 16.476], [4.9, 5.497, 20.856], [2.465, 9.174, 18.521], [2.381, 8.993, 20.654], [4.773, 6.78, 17.22], [1.547, 5.868, 18.58], [3.692, 3.476, 14.636], [1.123, 8.99, 22.235], [5.752, -0.26, 15.6], [7.633, 8.992, 20.655], [1.182, 2.035, 18.775], [-0.031, 3.741, 22.669], [9.043, 0.242, 21.137], [6.373, 8.994, 22.237], [3.708, 0.29, 19.088], [2.515, 5.832, 16.85], [1.119, 5.489, 22.239], [8.791, 7.494, 11.861], [4.867, 0.432, 17.44], [8.857, 7.353, 19.038], [6.844, 3.504, 12.144], [1.03, 6.092, 15.662], [1.434, 1.266, 13.459], [0.866, 4.243, 15.35], [9.703, 4.906, 13.105], [1.944, 0.891, 9.82], [-0.19, 9.204, 18.926], [9.163, 1.859, 15.42], [2.086, 8.862, 14.235], [9.401, 8.202, 15.656], [8.125, 1.78, 18.801], [4.868, 4.87, 16.768]]}, "run_times": ["melt and quench of 2 cells with the learned potential PET-MAD, 64 runs (157 atoms): 1,957 to 4,808 s each on 4 vCPUs (AMD EPYC, Intel Xeon).", "r²SCAN relaxation, 126 runs (157 atoms): 85 to 944 s each on 16 vCPUs (AMD EPYC, Intel Xeon).", "HSE06 single point, 4 runs (157 atoms): 383 to 562 s each on 16 vCPUs (AMD EPYC)."]}